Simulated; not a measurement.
{"material": "amorphous SiO₂/largely crystalline HfO₂ with an oxide layer of 75% B and 25% Ga", "family": "dipole layers between amorphous silica and largely crystalline hafnia", "design": {"dopant": "B", "codopant": "Ga", "share": 25}, "added_cations_1e14_per_cm2": {"B": 5.44, "Ga": 1.81}, "method": "Learned potentials made this structure. NEP89 quenched the two films, and PET-MAD relaxed them, and then, with every mass set to 25 u, melted the middle of the stack at 5000 K, held it at 3200 K for 4.5 ps, cooled it to 1400 K in 9 ps and then to 100 K, and relaxed it. r²SCAN at 500 eV (PAW, Γ point, dipole correction) then relaxed it for up to 12 steps, towards 0.12 eV/Å. Atoms tagged 0 stayed where the potentials put them, and those tagged 2 moved as one body. The undoped stacks' and crystalline oxides' values were calculated beforehand in the DFT code, with the same PAW files. A threshold shift is the vacuum step of a blank, which is the same stack with a layer of HfO₂, less this stack's.", "check_against_measurements": "This method missed its check: for six elements, differences between mean shifts were 0.32 V off, where 0.25 was allowed and predicting no change gives 0.44. That supports a large change's direction, and not its size. The other quantities are unchecked. No measured shift was compared for B. No measured shift was compared for Ga.", "limits": "There is no silicon channel, gate metal or fixed charge, and the layer was put at the interface by hand. The potentials have no explicit long-range electrostatics. PET-MAD's energies favour large dipoles more than r²SCAN's do, so it probably exaggerates differences between layers. The slab's free faces can set its gap. The melt's height is fixed by an assumed volume for each oxide, which the added thickness mostly repeats.", "note": "This is one small glass. Its step scatters from glass to glass by 0.6 to 1.2 V, depending on the layer, so only the mean of many is a prediction. A state's shares are as the DFT code divides it among the atoms, and another division would give other shares.", "zero_of_the_shifts": "The blank only adds HfO₂ to HfO₂, which should shift nothing, yet its vacuum step lies 0.26 ± 0.05 V from that of the stack with no layer, for an unknown cause. So the zero of these shifts is unsure by about that much, and those from the blank were mostly more negative than the measured ones.", "threshold_shift_of_all_cells_V": {"mean": 0.026, "standard_error": 0.08, "cells": 128, "mean_from_the_stack_with_no_layer": 0.29}, "r2SCAN": {"vacuum_step_hafnia_less_silica_eV": -2.934, "slab_gap_eV": 3.44, "highest_filled_state_shares": {"Si": 0.03, "O": 0.96, "Hf": 0.0, "B": 0.0, "Ga": 0.01}, "lowest_empty_state_shares": {"Si": 0.0, "O": 0.43, "Hf": 0.57, "B": 0.0, "Ga": 0.0}, "threshold_shift_V": 0.852, "largest_force_left_eV_per_angstrom": 0.108, "dopants": {"B": {"effective_coordination_number": 3.1, "oxygen_bond_angstrom": 1.384, "share_of_its_oxygens_on_Si": 0.47, "share_of_its_oxygens_on_Hf": 0.53}, "Ga": {"effective_coordination_number": 3.94, "oxygen_bond_angstrom": 1.853, "share_of_its_oxygens_on_Si": 0.38, "share_of_its_oxygens_on_Hf": 0.62}}, "Si_O_Si_bridges": 40, "oxygens_on_one_Si": 16, "O_O_bonds": 0}, "structure_from_the_learned_potentials": {"cell_angstrom": [10.5, 10.5, 28.0], "elements": "Si Si Si O O Si O Si O O O O O Si O Si O Si O O O Si O O Si O O O O O Si Si Si O Si Si O Si O O O O Si O Si O O O O O Si Si O O O Si Si O O O Si O O Si O O O O O O O O Hf O O O Hf O O O O O O O O O O O Hf Hf O O O O Hf O Hf Hf Hf Hf Hf O O O O Hf O Hf O Hf Hf O O O O Hf O O Hf O Hf Hf Hf O O Hf Hf O Hf Hf O O O O Hf O O O O O O O O O B Ga O B O O O O O Ga B O O O O B O O B B", "tags": "10000010011110101010001000001111110011000001101000111111111011110110100012221221221222211111122111212121121212221121112221122111221221211122122111111111111111111111", "positions_angstrom": [[4.095, 8.982, 11.984], [4.351, 6.326, 8.602], [2.448, 8.462, 7.753], [2.838, 4.144, 5.913], [7.627, 9.33, 5.055], [5.653, 1.527, 7.503], [5.152, 0.748, 8.812], [7.677, 0.293, 5.75], [6.146, 0.677, 6.183], [2.849, 5.392, 12.368], [7.718, 8.513, 13.016], [4.007, 6.209, 10.158], [2.583, 9.409, 12.324], [7.079, 5.138, 5.856], [5.225, 9.778, 12.779], [1.261, 4.443, 6.163], [1.655, 3.351, 10.176], [0.442, 7.311, 6.104], [4.309, 9.289, 10.415], [1.574, 8.473, 6.37], [0.241, 3.421, 5.362], [9.214, 2.897, 5.678], [8.513, 6.051, 12.199], [8.537, 1.519, 5.019], [8.112, 7.9, 5.685], [5.745, 7.101, 8.444], [7.882, 7.853, 7.306], [10.353, 6.924, 7.555], [9.843, 4.7, 10.114], [9.329, 1.57, 12.336], [0.468, 7.218, 9.088], [8.185, 1.482, 11.179], [9.015, 6.019, 10.654], [1.435, 6.014, 9.592], [7.291, 6.694, 8.296], [4.309, 4.074, 6.592], [2.435, 9.939, 14.612], [6.824, 9.908, 12.908], [3.362, 9.729, 8.101], [4.557, 2.524, 6.904], [8.149, 4.062, 5.294], [8.451, 0.153, 7.168], [8.473, 1.536, 8.036], [7.369, 0.114, 11.562], [3.883, 10.479, 9.416], [7.405, 5.312, 7.447], [1.381, 8.52, 8.981], [3.285, 7.091, 7.668], [7.002, 2.208, 8.106], [9.685, 7.836, 5.251], [2.521, 9.096, 15.971], [8.371, 7.109, 13.438], [9.883, 7.355, 10.274], [4.377, 7.46, 12.384], [7.589, 6.571, 14.784], [10.143, 1.118, 13.666], [2.86, 2.464, 10.84], [8.825, 1.348, 9.647], [9.732, 4.943, 15.228], [4.376, 4.826, 8.026], [4.269, 6.003, 11.724], [7.702, 6.295, 9.778], [4.297, 3.121, 10.666], [0.854, 4.514, 9.411], [0.984, 4.418, 7.783], [2.839, 1.0, 10.121], [6.425, 4.128, 15.444], [9.368, 2.627, 7.276], [7.208, 2.747, 11.363], [7.318, 6.586, 5.121], [1.026, 5.926, 5.525], [5.529, 4.662, 5.666], [7.718, 9.89, 19.146], [3.948, 6.378, 21.158], [6.435, 1.132, 22.918], [3.948, 9.878, 21.16], [6.336, 2.697, 18.681], [6.477, 6.379, 20.961], [1.23, 6.374, 20.982], [2.593, 4.824, 19.119], [6.434, 4.63, 22.915], [3.636, 1.125, 22.978], [2.631, 0.471, 18.829], [8.875, 8.126, 22.981], [1.19, 4.625, 22.938], [6.435, 8.135, 22.911], [9.204, 2.872, 21.166], [5.031, 8.068, 19.325], [4.395, 9.874, 18.532], [1.157, 6.223, 18.685], [1.602, 5.579, 16.668], [7.537, 4.31, 18.362], [5.56, 5.176, 12.137], [6.477, 9.886, 20.957], [2.487, 6.376, 22.561], [1.821, 2.716, 17.34], [8.186, 6.083, 19.184], [8.128, 4.247, 16.375], [10.322, 1.123, 21.461], [7.781, 0.067, 15.986], [7.728, 9.877, 22.546], [0.047, 1.175, 19.364], [1.232, 9.877, 20.98], [6.855, 0.226, 14.298], [4.907, 1.311, 19.357], [2.486, 2.874, 22.561], [4.557, 2.93, 17.381], [10.319, 4.623, 21.464], [0.114, 8.061, 19.327], [7.728, 6.376, 22.548], [2.486, 9.876, 22.562], [9.204, 9.874, 21.164], [9.175, 10.357, 17.763], [9.784, 3.129, 17.016], [6.479, 2.875, 20.958], [0.906, 3.567, 15.77], [7.911, 7.974, 19.283], [3.887, 9.544, 16.723], [7.727, 2.873, 22.547], [3.635, 8.126, 22.977], [5.066, 4.628, 21.442], [3.007, 2.629, 18.789], [4.154, 6.217, 18.78], [1.232, 2.87, 20.979], [3.95, 2.877, 21.162], [4.521, 3.966, 15.612], [0.828, 9.908, 18.719], [2.638, 7.53, 18.643], [5.065, 8.13, 21.44], [5.067, 1.128, 21.441], [9.952, 7.037, 13.982], [1.191, 8.127, 22.938], [8.874, 4.623, 22.979], [4.063, 5.773, 16.808], [10.32, 8.126, 21.463], [7.83, 1.47, 19.386], [7.47, 2.087, 16.92], [5.187, 4.534, 19.379], [1.191, 1.127, 22.938], [8.877, 1.122, 22.98], [2.614, 7.524, 15.677], [9.205, 6.375, 21.169], [3.634, 4.627, 22.976], [9.984, 5.164, 19.234], [2.403, 5.441, 13.62], [5.626, 3.382, 11.882], [8.077, 6.316, 17.061], [1.895, 9.966, 13.358], [9.36, 0.429, 14.916], [2.795, 2.929, 14.839], [3.244, 5.492, 14.726], [0.713, 0.048, 13.09], [7.786, 8.543, 16.133], [9.252, 1.779, 18.15], [10.386, 5.814, 14.383], [1.077, 5.237, 13.958], [6.316, 10.172, 17.82], [2.597, 2.292, 12.478], [4.673, 2.983, 13.584], [3.317, 2.675, 13.566], [1.235, 9.438, 16.885], [0.258, 2.44, 14.346], [2.801, 6.197, 16.027], [7.811, 7.225, 16.004]]}, "structure_after_r2SCAN": {"cell_angstrom": [10.5, 10.5, 28.0], "elements": "Si Si Si O O Si O Si O O O O O Si O Si O Si O O O Si O O Si O O O O O Si Si Si O Si Si O Si O O O O Si O Si O O O O O Si Si O O O Si Si O O O Si O O Si O O O O O O O O Hf O O O Hf O O O O O O O O O O O Hf Hf O O O O Hf O Hf Hf Hf Hf Hf O O O O Hf O Hf O Hf Hf O O O O Hf O O Hf O Hf Hf Hf O O Hf Hf O Hf Hf O O O O Hf O O O O O O O O O B Ga O B O O O O O Ga B O O O O B O O B B", "tags": "10000010011110101010001000001111110011000001101000111111111011110110100012221221221222211111122111212121121212221121112221122111221221211122122111111111111111111111", "positions_angstrom": [[4.268, 8.93, 11.936], [4.351, 6.326, 8.602], [2.448, 8.462, 7.753], [2.838, 4.144, 5.913], [7.627, 9.33, 5.055], [5.653, 1.527, 7.503], [5.195, 0.719, 8.803], [7.677, 0.293, 5.75], [6.146, 0.677, 6.183], [3.078, 5.294, 12.252], [7.884, 8.527, 12.873], [4.014, 6.265, 10.144], [2.74, 9.295, 12.286], [7.079, 5.138, 5.856], [5.387, 9.758, 12.724], [1.261, 4.443, 6.163], [1.763, 3.35, 10.149], [0.442, 7.311, 6.104], [4.438, 9.254, 10.371], [1.574, 8.473, 6.37], [0.241, 3.421, 5.362], [9.214, 2.897, 5.678], [8.616, 5.995, 12.171], [8.537, 1.519, 5.019], [8.112, 7.9, 5.685], [5.745, 7.101, 8.444], [7.882, 7.853, 7.306], [10.353, 6.924, 7.555], [9.892, 4.647, 10.093], [9.545, 1.627, 12.214], [0.487, 7.199, 9.074], [8.35, 1.517, 11.117], [9.054, 5.966, 10.605], [1.463, 6.003, 9.594], [7.291, 6.694, 8.296], [4.309, 4.074, 6.592], [2.787, 10.164, 14.463], [6.986, 9.914, 12.814], [3.362, 9.729, 8.101], [4.557, 2.524, 6.904], [8.149, 4.062, 5.294], [8.451, 0.153, 7.168], [8.473, 1.536, 8.036], [7.514, 0.169, 11.502], [3.939, 10.443, 9.402], [7.405, 5.312, 7.447], [1.392, 8.509, 8.988], [3.285, 7.091, 7.668], [7.002, 2.208, 8.106], [9.685, 7.836, 5.251], [2.969, 9.224, 15.752], [8.559, 7.144, 13.312], [9.906, 7.317, 10.262], [4.574, 7.419, 12.363], [7.831, 6.658, 14.702], [10.429, 1.256, 13.51], [2.99, 2.466, 10.769], [8.933, 1.345, 9.595], [10.034, 5.091, 15.105], [4.376, 4.826, 8.026], [4.456, 5.993, 11.639], [7.726, 6.266, 9.768], [4.436, 3.09, 10.536], [0.907, 4.497, 9.4], [0.984, 4.418, 7.783], [2.918, 0.968, 10.133], [6.741, 4.208, 15.264], [9.368, 2.627, 7.276], [7.408, 2.798, 11.308], [7.318, 6.586, 5.121], [1.026, 5.926, 5.525], [5.529, 4.662, 5.666], [8.196, 9.962, 18.934], [4.454, 6.48, 20.938], [6.941, 1.234, 22.697], [4.454, 9.98, 20.94], [6.751, 2.776, 18.455], [6.983, 6.481, 20.741], [1.736, 6.476, 20.762], [3.055, 4.954, 18.918], [6.94, 4.732, 22.695], [4.141, 1.227, 22.758], [3.073, 0.573, 18.594], [9.381, 8.228, 22.761], [1.695, 4.727, 22.718], [6.941, 8.237, 22.691], [9.71, 2.974, 20.946], [5.523, 8.167, 19.109], [4.836, 9.965, 18.322], [1.625, 6.353, 18.465], [2.001, 5.752, 16.476], [7.99, 4.367, 18.193], [5.774, 5.177, 11.947], [6.983, 9.987, 20.737], [2.992, 6.478, 22.341], [2.134, 2.9, 17.201], [8.63, 6.156, 18.999], [8.445, 4.324, 16.183], [10.828, 1.225, 21.241], [8.102, 0.166, 15.823], [8.234, 9.979, 22.325], [0.527, 1.3, 19.16], [1.737, 9.979, 20.76], [7.081, 0.227, 14.203], [5.369, 1.38, 19.16], [2.992, 2.976, 22.341], [4.898, 3.032, 17.222], [10.825, 4.725, 21.243], [0.593, 8.175, 19.123], [8.233, 6.478, 22.328], [2.992, 9.978, 22.342], [9.71, 9.976, 20.944], [9.647, 10.46, 17.572], [10.116, 3.206, 16.795], [6.985, 2.977, 20.738], [1.22, 3.703, 15.582], [8.417, 8.058, 19.116], [4.335, 9.67, 16.505], [8.233, 2.975, 22.327], [4.141, 8.228, 22.757], [5.572, 4.73, 21.222], [3.355, 2.737, 18.594], [4.62, 6.322, 18.557], [1.738, 2.972, 20.759], [4.456, 2.979, 20.942], [4.851, 4.035, 15.444], [1.269, 10.011, 18.488], [3.117, 7.657, 18.429], [5.571, 8.232, 21.219], [5.573, 1.23, 21.221], [10.163, 7.14, 13.788], [1.696, 8.229, 22.718], [9.379, 4.725, 22.759], [4.467, 5.889, 16.589], [10.826, 8.228, 21.243], [8.28, 1.558, 19.165], [7.781, 2.188, 16.71], [5.675, 4.672, 19.161], [1.697, 1.229, 22.718], [9.383, 1.224, 22.76], [3.076, 7.659, 15.42], [9.711, 6.477, 20.949], [4.14, 4.729, 22.756], [10.459, 5.276, 19.012], [2.671, 5.487, 13.493], [5.788, 3.384, 11.709], [8.415, 6.401, 16.925], [2.156, 10.056, 13.248], [9.657, 0.59, 14.77], [3.079, 3.012, 14.737], [3.564, 5.555, 14.549], [0.998, 0.174, 12.971], [8.21, 8.638, 16.012], [9.704, 1.874, 17.972], [10.645, 5.954, 14.226], [1.351, 5.4, 13.847], [6.761, 10.25, 17.642], [2.816, 2.312, 12.42], [4.933, 2.996, 13.448], [3.574, 2.71, 13.464], [1.68, 9.493, 16.686], [0.534, 2.608, 14.149], [3.21, 6.329, 15.806], [8.149, 7.324, 15.886]]}, "run_times": ["melt and quench of 2 cells with the learned potential PET-MAD, 64 runs (164 atoms): 2,203 to 5,410 s each on 4 vCPUs (AMD EPYC, Intel Xeon).", "r²SCAN relaxation, 128 runs (164 atoms): 99 to 746 s each on 16 vCPUs (AMD EPYC, Intel Xeon).", "HSE06 single point, 4 runs (164 atoms): 382 to 985 s each on 16 vCPUs (AMD EPYC, Intel Xeon)."]}